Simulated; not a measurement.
{"material": "amorphous Al₀.₉La₀.₁O₁.₅ on monolayer MoTe₂", "family": "amorphous insulators on monolayer channels", "design": {"channel": "MoTe2", "host": "Al", "guest": "La", "share": 0.1, "nitrogen": 0}, "what": "one cell of amorphous Al₀.₉La₀.₁O₁.₅", "formula": "Al43La5O72", "method": "Quenched from the melt with the learned potential PET-MAD, which also gave the vibrations, and relaxed with its cell in r²SCAN (our DFT code). The gap with vibrations is from one snapshot, so its difference from the gap at rest is noisy. A gap is at Γ. It passes over one filled level for every 20 anions, and up to as many empty ones that are spread over fewer than ten atoms. Our DFT code is version 0.2.0, and VASP is version 6.6.1, in our patched build r10. PET-MAD gives forces in two ways, as the gradient of its energy and by a quicker direct prediction, which needn't agree with it. This cell was quenched with the gradient, and the glasses in the method's own check against measurements with the direct forces. The optical permittivity is from r²SCAN in VASP.", "check_against_measurements": {"summary": "This method failed its check, against 20 barriers for holes by photoemission on MoS₂ and WS₂ of one or more layers. A change of insulator was 1.31 eV off (root mean square), where 0.5 was allowed and predicting no change gives 1.28. The values were 1.0 eV off, and the worst, one each of TiO₂ and ZnO, 2.5 eV. Three changes of channel on silica were 0.95 eV off, against 0.57. Six conduction edges by internal photoemission were from 0.4 eV too low to 1.4 eV too high. These figures are from before hydrogen was tethered to the anions in the melt. The channel's gap, which the barrier for electrons subtracts, is unchecked, as are the density, the permittivity and the bonds.", "properties": {}}, "caveats": ["By our own rule, a cell is partly crystallised if its cations' strongest Bragg peak is over half a perfect crystal's. Glassy ones have 0.15 to 0.4 of it, and some lie between.", "The hybrid's gaps of these glasses can miss those of real films by about 2 eV either way. Silica's is 9.9 eV against a measured 8.9 (Afanas'ev and Stesmans, 2000)."], "quench_ps": 14.4, "partly_crystallised": false, "density_g_cm3": 3.482, "optical_permittivity_zz": 2.898, "gap_ev": {"r2scan": 4.402, "hse06": 5.488, "dielectric_dependent_pbe0": 7.155, "dielectric_dependent_pbe0_with_vibrations": 7.053}, "cations": {"Al": {"anions_around": 4.465, "median_bond_angstrom": 1.804}, "La": {"anions_around": 7.8, "median_bond_angstrom": 2.581}}, "largest_force_left_ev_angstrom": 0.018, "structure_from_learned_potential": {"lattice_angstrom": [[11.311, 0.0, 0.0], [0.0, 11.311, 0.0], [0.0, 0.0, 11.311]], "sites_fractional": [["O", 0.2705, 0.1111, 0.8028], ["Al", 0.9762, 0.7591, 0.2941], ["O", 0.3385, 0.1889, 0.3862], ["O", 0.6162, 0.1082, 0.0081], ["Al", 0.6893, 0.0064, 0.1024], ["O", 0.9509, 0.3812, 0.826], ["Al", 0.6149, 0.0705, 0.8535], ["La", 0.3114, 0.4637, 0.6438], ["O", 0.269, 0.3301, 0.2134], ["Al", 0.9416, 0.2817, 0.4335], ["O", 0.5908, 0.3764, 0.3278], ["O", 0.4523, 0.9911, 0.4367], ["O", 0.6904, 0.997, 0.3856], ["La", 0.9626, 0.1769, 0.1588], ["O", 0.7112, 0.9578, 0.8226], ["O", 0.1765, 0.0999, 0.5653], ["O", 0.3043, 0.8661, 0.7299], ["O", 0.0285, 0.1589, 0.7547], ["Al", 0.3157, 0.0711, 0.4848], ["Al", 0.5126, 0.7081, 0.8494], ["O", 0.5471, 0.1597, 0.2515], ["O", 0.5934, 0.9429, 0.6159], ["O", 0.6046, 0.1888, 0.4703], ["O", 0.6839, 0.7199, 0.1741], ["O", 0.1824, 0.4926, 0.4493], ["Al", 0.7529, 0.4241, 0.3812], ["Al", 0.7007, 0.7095, 0.3463], ["O", 0.925, 0.6599, 0.1868], ["Al", 0.0018, 0.3026, 0.7003], ["Al", 0.5513, 0.9444, 0.3212], ["O", 0.5425, 0.791, 0.3466], ["Al", 0.063, 0.7166, 0.9416], ["O", 0.7113, 0.5413, 0.7342], ["Al", 0.6946, 0.1497, 0.329], ["Al", 0.0833, 0.9914, 0.4996], ["O", 0.0651, 0.7553, 0.7903], ["O", 0.2241, 0.7131, 0.9823], ["Al", 0.7228, 0.5495, 0.8898], ["O", 0.2774, 0.9487, 0.9869], ["Al", 0.0557, 0.5051, 0.3575], ["O", 0.3602, 0.1824, 0.0339], ["O", 0.6763, 0.4646, 0.5175], ["O", 0.4077, 0.1234, 0.6095], ["Al", 0.5455, 0.0693, 0.5505], ["O", 0.5887, 0.7418, 0.7176], ["Al", 0.8485, 0.3279, 0.9479], ["O", 0.4673, 0.0375, 0.8371], ["Al", 0.3843, 0.3335, 0.971], ["O", 0.4912, 0.5821, 0.5694], ["Al", 0.1743, 0.1674, 0.7011], ["Al", 0.5101, 0.1881, 0.0989], ["O", 0.3997, 0.6108, 0.8177], ["O", 0.6118, 0.6449, 0.9511], ["O", 0.4488, 0.7005, 0.125], ["O", 0.8311, 0.8979, 0.5996], ["Al", 0.8197, 0.7231, 0.0878], ["Al", 0.2161, 0.2181, 0.2976], ["O", 0.1889, 0.5115, 0.8158], ["O", 0.3162, 0.8504, 0.2021], ["O", 0.5952, 0.1833, 0.7449], ["O", 0.0816, 0.0948, 0.0023], ["O", 0.1995, 0.0848, 0.202], ["Al", 0.8258, 0.9325, 0.4473], ["Al", 0.1973, 0.6479, 0.457], ["O", 0.7301, 0.5569, 0.307], ["O", 0.6831, 0.7128, 0.5052], ["O", 0.153, 0.3202, 0.6719], ["Al", 0.8285, 0.8722, 0.8977], ["La", 0.7066, 0.3387, 0.6796], ["O", 0.0661, 0.2393, 0.3477], ["Al", 0.2855, 0.5824, 0.914], ["Al", 0.5775, 0.7884, 0.0749], ["Al", 0.9455, 0.5233, 0.1058], ["O", 0.8204, 0.772, 0.7758], ["O", 0.0705, 0.8767, 0.6069], ["O", 0.9027, 0.2876, 0.586], ["O", 0.0384, 0.5652, 0.9816], ["O", 0.8126, 0.5795, 0.0157], ["O", 0.1243, 0.3384, 0.0024], ["O", 0.4355, 0.3693, 0.4953], ["Al", 0.1769, 0.7897, 0.6893], ["Al", 0.5224, 0.4868, 0.4407], ["O", 0.5163, 0.337, 0.0564], ["Al", 0.4135, 0.7167, 0.2799], ["Al", 0.9456, 0.8503, 0.7069], ["O", 0.2317, 0.6745, 0.6053], ["O", 0.9232, 0.437, 0.4012], ["O", 0.8671, 0.1746, 0.9487], ["Al", 0.7028, 0.8596, 0.6918], ["O", 0.566, 0.9322, 0.1642], ["O", 0.8362, 0.8062, 0.3516], ["O", 0.0767, 0.4846, 0.202], ["O", 0.4696, 0.8239, 0.9495], ["O", 0.4722, 0.5717, 0.3171], ["O", 0.214, 0.9638, 0.413], ["O", 0.8926, 0.3721, 0.0904], ["O", 0.0563, 0.6648, 0.3886], ["Al", 0.6444, 0.6105, 0.6123], ["Al", 0.4261, 0.1717, 0.7601], ["Al", 0.1982, 0.9316, 0.2616], ["Al", 0.1926, 0.4163, 0.1187], ["O", 0.7195, 0.3904, 0.8962], ["O", 0.9487, 0.0285, 0.4351], ["O", 0.9338, 0.7893, 0.9937], ["O", 0.7767, 0.0927, 0.1945], ["O", 0.7367, 0.872, 0.0302], ["O", 0.8029, 0.2629, 0.3575], ["O", 0.3124, 0.7249, 0.3962], ["Al", 0.9829, 0.0926, 0.8842], ["Al", 0.2312, 0.0885, 0.0439], ["O", 0.0593, 0.8746, 0.2425], ["O", 0.3962, 0.317, 0.8159], ["Al", 0.4855, 0.2633, 0.3871], ["Al", 0.3363, 0.8106, 0.0501], ["Al", 0.0803, 0.4409, 0.8962], ["Al", 0.3327, 0.9678, 0.8415], ["La", 0.5824, 0.5128, 0.1548], ["La", 0.4468, 0.7893, 0.556], ["O", 0.944, 0.9562, 0.8295], ["O", 0.3145, 0.4708, 0.0225]]}, "structure_after_r2scan": {"lattice_angstrom": [[11.024, 0.106, -0.126], [0.106, 11.6, -0.374], [-0.126, -0.374, 11.228]], "sites_fractional": [["O", 0.273, 0.0996, 0.8069], ["Al", 0.9779, 0.7567, 0.2942], ["O", 0.3372, 0.198, 0.3921], ["O", 0.621, 0.1037, 0.0178], ["Al", 0.6885, 0.9973, 0.1042], ["O", 0.9459, 0.3711, 0.8381], ["Al", 0.6326, 0.0741, 0.8586], ["La", 0.3111, 0.4771, 0.6437], ["O", 0.2623, 0.3258, 0.2112], ["Al", 0.9364, 0.293, 0.4359], ["O", 0.5814, 0.3806, 0.3236], ["O", 0.4531, 0.9991, 0.4301], ["O", 0.6895, 0.9997, 0.3909], ["La", 0.9494, 0.1846, 0.1626], ["O", 0.7165, 0.9511, 0.8258], ["O", 0.1762, 0.1198, 0.5716], ["O", 0.3207, 0.8596, 0.7381], ["O", 0.0168, 0.1468, 0.7492], ["Al", 0.3165, 0.0835, 0.4861], ["Al", 0.5125, 0.7158, 0.8423], ["O", 0.5483, 0.1656, 0.2542], ["O", 0.5964, 0.9431, 0.6099], ["O", 0.6094, 0.1929, 0.4764], ["O", 0.6864, 0.7182, 0.1721], ["O", 0.1853, 0.4966, 0.4487], ["Al", 0.7473, 0.4296, 0.373], ["Al", 0.7021, 0.7074, 0.3433], ["O", 0.9291, 0.6568, 0.1815], ["Al", 0.9816, 0.288, 0.7079], ["Al", 0.5509, 0.9377, 0.3207], ["O", 0.5417, 0.79, 0.344], ["Al", 0.066, 0.6939, 0.928], ["O", 0.6974, 0.5412, 0.7321], ["Al", 0.6969, 0.1456, 0.3323], ["Al", 0.0869, 0.9999, 0.5137], ["O", 0.0699, 0.7488, 0.7826], ["O", 0.224, 0.7124, 0.9826], ["Al", 0.7157, 0.5457, 0.8864], ["O", 0.2702, 0.9485, 0.9888], ["Al", 0.052, 0.5061, 0.357], ["O", 0.3562, 0.1708, 0.0381], ["O", 0.6763, 0.4766, 0.5101], ["O", 0.4152, 0.1255, 0.611], ["Al", 0.5552, 0.0688, 0.547], ["O", 0.5874, 0.749, 0.7138], ["Al", 0.8353, 0.3269, 0.943], ["O", 0.48, 0.0383, 0.8404], ["Al", 0.3582, 0.3204, 0.974], ["O", 0.4849, 0.592, 0.5629], ["Al", 0.1728, 0.1707, 0.7197], ["Al", 0.5079, 0.1873, 0.101], ["O", 0.4116, 0.6038, 0.8227], ["O", 0.6193, 0.6616, 0.9466], ["O", 0.4452, 0.7022, 0.1173], ["O", 0.8377, 0.903, 0.6011], ["Al", 0.8201, 0.7146, 0.0813], ["Al", 0.2134, 0.222, 0.2977], ["O", 0.1992, 0.5222, 0.817], ["O", 0.3184, 0.8575, 0.2048], ["O", 0.6077, 0.1761, 0.7479], ["O", 0.0738, 0.1133, 0.0025], ["O", 0.1918, 0.0835, 0.2071], ["Al", 0.8292, 0.9342, 0.4502], ["Al", 0.1994, 0.6498, 0.4537], ["O", 0.7237, 0.5551, 0.2983], ["O", 0.6846, 0.7146, 0.5059], ["O", 0.1382, 0.3238, 0.7177], ["Al", 0.833, 0.86, 0.8966], ["La", 0.6665, 0.3428, 0.6648], ["O", 0.0622, 0.2458, 0.3503], ["Al", 0.3004, 0.5828, 0.926], ["Al", 0.5792, 0.7827, 0.0721], ["Al", 0.9488, 0.5194, 0.0963], ["O", 0.8259, 0.7702, 0.7605], ["O", 0.084, 0.8875, 0.6173], ["O", 0.8895, 0.293, 0.5847], ["O", 0.0494, 0.546, 0.9758], ["O", 0.8139, 0.569, 0.01], ["O", 0.1819, 0.3392, 0.9788], ["O", 0.449, 0.3753, 0.5055], ["Al", 0.1864, 0.7921, 0.6949], ["Al", 0.5158, 0.4933, 0.4331], ["O", 0.5041, 0.3285, 0.0569], ["Al", 0.4068, 0.7206, 0.2735], ["Al", 0.9527, 0.8502, 0.7062], ["O", 0.2398, 0.6784, 0.6028], ["O", 0.9195, 0.4409, 0.4013], ["O", 0.8463, 0.1744, 0.9364], ["Al", 0.7067, 0.8585, 0.6848], ["O", 0.5658, 0.9278, 0.1648], ["O", 0.8358, 0.805, 0.3546], ["O", 0.0774, 0.4823, 0.2002], ["O", 0.4638, 0.8287, 0.949], ["O", 0.4587, 0.5746, 0.3105], ["O", 0.2154, 0.9727, 0.42], ["O", 0.8947, 0.3694, 0.0863], ["O", 0.0518, 0.6622, 0.3905], ["Al", 0.6455, 0.6157, 0.6083], ["Al", 0.4312, 0.1631, 0.7659], ["Al", 0.1946, 0.9355, 0.2668], ["Al", 0.2032, 0.4247, 0.1196], ["O", 0.7033, 0.3927, 0.8906], ["O", 0.9498, 0.0289, 0.4438], ["O", 0.9336, 0.7663, 0.9825], ["O", 0.7814, 0.0803, 0.202], ["O", 0.7417, 0.865, 0.0312], ["O", 0.7988, 0.2672, 0.3498], ["O", 0.302, 0.7322, 0.388], ["Al", 0.9713, 0.0913, 0.8816], ["Al", 0.2247, 0.0866, 0.049], ["O", 0.0597, 0.8671, 0.2464], ["O", 0.3923, 0.3057, 0.8189], ["Al", 0.4884, 0.2662, 0.3878], ["Al", 0.3314, 0.8157, 0.0499], ["Al", 0.1016, 0.4225, 0.8728], ["Al", 0.3478, 0.9647, 0.8535], ["La", 0.5651, 0.5082, 0.1441], ["La", 0.4465, 0.7977, 0.5515], ["O", 0.9515, 0.9473, 0.8428], ["O", 0.33, 0.486, 0.0414]]}, "run_times": ["r²SCAN and HSE06 on the channel in our DFT code, 2 runs (3 to 12 atoms): 17 to 235 s each on 16 vCPUs (AMD EPYC, Intel Xeon).", "melt and quench of the film with PET-MAD, 16 runs (177 atoms): 2,687 to 3,466 s each on 4 vCPUs (AMD EPYC).", "relaxation of the sheet on the film with PET-MAD and D3, 16 runs (213 atoms): 375 to 1,069 s each on 4 vCPUs (AMD EPYC, Intel Xeon).", "r²SCAN+rVV10 relaxation of the stack in our DFT code, 16 runs (213 atoms): 80 to 313 s each on 16 vCPUs (AMD EPYC, Intel Xeon).", "melt, quench and vibrations of the glass with PET-MAD, on its energy's gradient, 6 runs (120 atoms): 4,517 to 4,738 s each on 4 vCPUs (AMD EPYC).", "r²SCAN relaxation of the glass in our DFT code, 6 runs (120 atoms): 116 to 325 s each on 16 vCPUs (AMD EPYC, Intel Xeon).", "levels of the glass in our DFT code, once with HSE06 and twice with dielectric-dependent PBE0, 6 runs (120 atoms): 191 to 395 s each on 16 vCPUs (AMD EPYC, Intel Xeon)."]}